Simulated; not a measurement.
{"step": "CH3C(C)CHC* → CH2C(C)CHC* + H*", "face": "Ru(0001)", "about": "Part of a network of reactions for the thermal atomic layer deposition of Ru on itself. The slab was cut from the crystal at rev-vdW-DF2's lattice (a = 2.711, c = 4.276 Å), and is 6.4 Å thick, with its lowest 50% of atoms held. In rev-vdW-DF2's tests of this slab with Cl, CO and an adatom, a finer k-mesh than the energies' moved an energy of adsorption by up to 0.01 eV (0.5%), a wider cell (where the site was the same) by 0.01 eV (0.6%), and more held layers by 0.07 eV (3.3%), where the percentages are of those energies' mean size.", "method": "Plane-wave PAW DFT in our DFT code. rev-vdW-DF2 made the structures and vibrations, from starts that learned potentials proposed, and r²SCAN+rVV10, optB88-vdW and RPBE are single points on those structures. optB88-vdW is close kin to rev-vdW-DF2, so their agreement shows little, and RPBE has no dispersion, so it binds large fragments too weakly. A star marks what is adsorbed. Each fragment is alone in its cell on a clean face, where a film that grows is crowded and rough. Energies are electronic, with no zero-point energy unless they say so. The slab is Ru64, with its lowest 32 atoms held, in a cell of 1.02 nm² by 25 Å, with a dipole correction. Its k-mesh is 2×2 shifted for structures and 3×3 shifted for energies, which are extrapolated from a Gaussian smearing of 0.2 eV. Each energy had a search for lower electronic states. rev-vdW-DF2's also tested for a magnet, and the other methods have spin only where it found one. Wavenumbers are with the slab held still, so by the reduced mass the stretch of a bond to one of its atoms is too low, by up to about half where that atom is much the lighter. Reactants and products are each at their lowest found, and apart, from runs that aren't among those timed here. Atoms count as bonded within 1.22 times the sum of their covalent radii plus 0.1 Å, and hollows of different stacking aren't told apart.", "search": "The learned potential PET-MAD began 18 scans and 40 guesses with the bonds half made, and refined the lowest, which it also tried at 24 other places. Another learned potential climbed from 32 copies of the lowest tops. DFT tried 1 of the lowest paths, and a lower one may exist. Moves between sites and conformers are taken to be faster than the step. One calculator jumped between all these structures, which is the likely cause of any warning on its trajectory's energy.", "known_errors": ["Against 15 barriers of small molecules on Ru, Rh, Ir and NiAl, derived from measurements (three are those of functionals that match molecular beams, one of them RPBE), the mean absolute error was 0.41 eV (46% of the mean size) in rev-vdW-DF2, 0.50 (55%) in r²SCAN+rVV10, 0.35 (39%) in optB88-vdW and 0.16 (18%) in RPBE. On average rev-vdW-DF2 put the 7 from the gas 0.56 eV (77%) too low, the 5 splittings on the surface 0.29 eV (31%) too low and the 3 recombinations 0.28 eV (22%) too high. In rev-vdW-DF2, 29 differences between them of over 0.2 eV (0.87 on average) were 58% off, and 86% had the right sign. So rev-vdW-DF2 missed our pass mark (0.2 eV and 25%, with differences under 50% off and 85% right in sign). RPBE met it. Trends between faces are barely tested. No measured case had a halogen, a precursor or a large ligand, or was on Mo or a silicide.", "A random 162 steps were searched again on PET-MAD alone, about three times as hard and from another seed. In rev-vdW-DF2 its top was over 0.1 eV lower (about 14% of a typical barrier) in 24, and that much higher in 11. Only 10 of the lower ones were converged saddles that lead to the products, and those were at most 0.5 eV lower.", "As a test of the program alone, VASP made r²SCAN+rVV10 single points on the same structures for 1099 steps of smaller fragments without spin. Its barriers differed from our DFT code's by a mean 0.004 eV (0.6% of their mean size), and by at most 0.03."], "outcome": "The top is a saddle that was converged on DFT's forces, with a negative curvature along its mode. DFT relaxations from its two sides gave the structures before and after it. Those could stop at 0.05 eV/Å, so either may be a shelf and no true minimum.", "top_above_the_reactants_eV": {"rev-vdW-DF2": 0.77, "r²SCAN+rVV10": 0.72, "optB88-vdW": 0.87, "RPBE": 1.0, "range": "0.28 eV, 33% of their mean size (0.15 eV without RPBE)"}, "reaction_energy_eV": {"rev-vdW-DF2": -0.09, "r²SCAN+rVV10": -0.21, "optB88-vdW": 0.01, "RPBE": 0.16, "range": "0.37 eV, 315% of their mean size (0.22 eV without RPBE)", "signs": "differ, but only by RPBE's"}, "rates": {"about": "By transition-state theory, at kT/h over the highest in free energy of the top and the two sides, with no tunnelling, diffusion or count of equivalent paths. Where two fragments meet, a constant is per site, and is to be multiplied by both coverages. The adsorbate's atoms vibrate harmonically on a rigid slab, with imaginary modes and those under 50 cm⁻¹ raised to that, which understates the entropy of what is loosely bound.", "°C": [200, 300, 400], "forward": {"rev-vdW-DF2_zero_point_change_to_the_top_eV": -0.16, "rev-vdW-DF2_prefactor_over_the_top_at_300_°C_per_s": "3.2e+12", "log10_rate_constant_per_s": {"rev-vdW-DF2": [6.0, 7.2, 8.0], "r²SCAN+rVV10": [6.5, 7.6, 8.4], "optB88-vdW": [4.9, 6.3, 7.2], "RPBE": [3.5, 5.1, 6.2], "range": [3.0, 2.5, 2.2], "range_without_RPBE": [1.6, 1.3, 1.2]}}, "backward": {"rev-vdW-DF2_zero_point_change_to_the_top_eV": -0.04, "rev-vdW-DF2_prefactor_over_the_top_at_300_°C_per_s": "1.5e+13", "log10_rate_constant_per_s": {"rev-vdW-DF2": [4.3, 5.9, 7.1], "r²SCAN+rVV10": [3.7, 5.4, 6.6], "optB88-vdW": [4.3, 5.9, 7.1], "RPBE": [4.6, 6.1, 7.2], "range": [0.9, 0.7, 0.6], "range_without_RPBE": [0.6, 0.5, 0.5]}}}, "in_rev-vdW-DF2": {"apart": {"CH3C(C)CHC*": "C to 3 Ru (×2); C to 1 Ru (×2)", "CH2C(C)CHC*": "C to 3 Ru (×2); C to 1 Ru (×3)", "H*": "H to 3 Ru"}, "along_the_path": {"before": {"eV_against_the_top_on_the_structures_mesh": -0.81, "parting_C6–H7_Å": 1.1, "bonded": "C to 3 Ru (×2); C to 1 Ru (×2)"}, "top": {"eV_against_the_top_on_the_structures_mesh": 0.0, "parting_C6–H7_Å": 1.47, "bonded": "C to 3 Ru (×2); C to 1 Ru (×3); H to 2 Ru"}, "after": {"eV_against_the_top_on_the_structures_mesh": -0.33, "parting_C6–H7_Å": 2.25, "bonded": "C to 3 Ru (×2); C to 1 Ru (×3); H to 3 Ru"}}, "at_the_top": {"bonds_to_the_slab_Å": {"C1–Ru(s)": [1.99, 2.03, 2.1], "C2–Ru(s)": [2.31], "C4–Ru(s)": [2.21], "C5–Ru(s)": [1.98, 2.0, 2.13], "C6–Ru(s)": [2.37], "H7–Ru(s)": [1.8, 1.99]}, "own_bonds_Å": {"C1–C2": 1.42, "C2–H3": 1.09, "C2–C4": 1.47, "C4–C5": 1.45, "C4–C6": 1.44, "C6–H8": 1.09, "C6–H9": 1.09}, "bader_charge_e": -1.04, "bader_charges_e": {"C1": -0.48, "C2": -0.08, "H3": 0.06, "C4": -0.04, "C5": -0.49, "C6": -0.09, "H7": -0.06, "H8": 0.07, "H9": 0.07}, "work_function_eV": {"clean": 5.3, "with_it": 4.63}, "d_band_centre_of_the_bonded_atoms_when_clean_eV": -1.46, "largest_move_of_a_slab_atom_Å": 0.22, "wavenumbers_cm-1": "713i 158 246 252 325 343 379 406 482 500 589 609 667 756 870 914 1012 1060 1127 1234 1252 1322 1396 1419 3010 3049 3099", "structure_Å": "C1 0.00 0.00 1.31; C2 0.58 0.96 2.18; H3 0.04 1.49 2.98; C4 2.05 0.94 2.14; C5 2.64 -0.09 1.31; C6 2.89 2.04 2.54; H7 3.24 2.94 1.43; H8 2.41 2.86 3.09; H9 3.91 1.80 2.87; Ru(s) -1.40 -0.74 0.11; Ru(s) 1.33 -0.83 0.02; Ru(s) 0.02 1.68 0.06; Ru(s) 2.75 1.72 0.20; Ru(s) 4.11 -0.74 0.11; Ru(s) 4.10 4.03 0.00"}}, "run_times": ["a search for a fragment's poses with the learned potential PET-MAD (73 atoms): 247 s on 16 vCPUs (AMD EPYC).", "a search for a step's saddles with the learned potential PET-MAD (73 atoms): 700 s on 16 vCPUs (AMD EPYC).", "rev-vdW-DF2 search for a saddle and its ends in our DFT code, with the learned potential PET-MAD choosing the steps (73 atoms): 567 s on 16 vCPUs (AMD EPYC).", "rev-vdW-DF2 relaxation of a slab in our DFT code (64 atoms): 29 s on 16 vCPUs (AMD EPYC).", "rev-vdW-DF2 single point on a slab in our DFT code, with a search for lower electronic states, 3 runs (64 to 73 atoms): 18 to 387 s each on 16 vCPUs (AMD EPYC).", "r²SCAN+rVV10 single point on a slab in our DFT code, with a search for lower electronic states, 2 runs (64 to 73 atoms): 115 to 220 s each on 16 vCPUs (AMD EPYC).", "optB88-vdW single point on a slab in our DFT code, with a search for lower electronic states, 2 runs (64 to 73 atoms): 35 to 78 s each on 16 vCPUs (AMD EPYC).", "RPBE single point on a slab in our DFT code, with a search for lower electronic states, 2 runs (64 to 73 atoms): 31 to 41 s each on 16 vCPUs (AMD EPYC).", "searches for saddles and their ends with a learned potential, and not DFT (73 atoms): 20 s on one shared H100.", "rev-vdW-DF2 force constants of an adsorbate by finite differences in our DFT code, 2 runs (73 atoms): 470 to 507 s each on 16 vCPUs (AMD EPYC)."]}